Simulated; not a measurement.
{"formula": "K3Sn(HF2)F6", "space_group": "C2/c", "property": "lattice thermal conductivity", "of": {"temperature_K": 300}, "method": {"name": "harmonic phonons by finite displacements in r²SCAN", "program": "Our DFT code for the forces and phonopy 4.13 for the interpolation, with our own scripts for the force constants and sums", "known_error": "In our tests of r²SCAN, 11 of 136 crystals with a measured structure had an imaginary mode, and in 7 crystals whose lowest mode was at 20i to 73i cm⁻¹, VASP's lay within 9 cm⁻¹ of it."}, "notes": ["Wavevectors q are in the reciprocal axes of the conventional cell. After ≡ comes the shortest equivalent one.", "The values leave out spin–orbit coupling.", "The remaining notes are on the crystal's structure and ground state.", "The gap of a halide in r²SCAN is typically 25 to 35% too narrow, by our tests."], "caution": "Some of these results are doubtful; see the notes after them.", "values": {"conductivity_W_per_m_K": null}, "structure": {"cell": {"a": 8.911, "b": 13.764, "c": 6.835, "beta": 86.55}, "sites": [["K", "4e", 0, 0.1502, 0.25], ["K", "8f", 0.2196, 0.3988, 0.2865], ["Sn", "4e", 0, 0.6798, 0.25], ["H", "4a", 0, 0, 0], ["F", "4e", 0, 0.5369, 0.25], ["F", "4e", 0, 0.8231, 0.25], ["F", "8f", 0.0365, 0.3179, 0.0335], ["F", "8f", 0.1249, 0.0149, 0.0046], ["F", "8f", 0.2181, 0.3168, 0.6794]], "relaxed_in": "r²SCAN", "starting_structure": "a measured one from the Crystallography Open Database"}, "ground_state": {"method": "r²SCAN", "program": "our DFT code", "energy_above_hull_meV_per_atom": 0, "magnetic_order": "none"}, "notes_on_the_results": {"notes": ["No conductivity was calculated, since the Boltzmann equation needs every phonon to be real.", "There are imaginary modes at 3 of the 6 wavevectors that were calculated. The lowest calculated mode is 27i cm⁻¹ at the zone-boundary point q = (1, 0, 0) ≡ (0, 1, 0). It has 57% of its kinetic energy on F and 40% on K. F moves furthest. So the crystal would distort at 0 K, unless zero-point motion prevents it. Heat can make such a structure stable, which harmonic phonons can't show."]}, "run_times": {"this_property": ["Our DFT code, r²SCAN single point (26 atoms, 40 k-points): 32 s on 4 vCPUs (AMD EPYC).", "Our DFT code, r²SCAN single point, 190 runs: from 8 s (26 atoms, 40 k-points) to 53 s (52 atoms, 20 k-points) on 16 vCPUs, summing to 68 min.", "Our DFT code, r²SCAN DFPT permittivity and Born charges with their ground state (26 atoms, 24 k-points, further k-points of its own for the field's response): 18 s on 16 vCPUs (AMD EPYC).", "phonopy, phonon spectrum and thermal properties from given force constants (26 atoms): 9 s on 4 vCPUs (AMD EPYC).", "phonopy, phonon density of states from given force constants (26 atoms): 4 s on 4 vCPUs (AMD EPYC).", "Together these used 18 vCPU-hours."]}}